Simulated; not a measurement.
{"formula": "BaSrBiInO6", "space_group": "F-43m", "property": "refractive index and optical absorption", "method": {"name": "r²SCAN by independent particles, moved to HSE06's gap, without excitons, local fields, phonons or spin–orbit coupling", "program": "dft", "known_error": "In our tests on 54 crystals with direct gaps over 1.2 eV, it missed the refractive index measured below the gap by 3% on average, while Abbe numbers were about a quarter too high, and absorption near the edge was often only half the measured."}, "notes": ["The onsets share the error of HSE06's gap. In our tests on 31 oxides and halides of Zn, Cd, Ga, In, Ge, Sn or Sb, HSE06's gap was nearly always narrower than the measured one, by 0.55 eV on average.", "The remaining notes are on the crystal's structure and ground state.", "The gap of an oxide of Zn, Cd, In or tetravalent Sn in r²SCAN is often half the real one."], "caution": "Some of these results are doubtful; see the notes after them.", "values": {"refractive_index_at_long_wavelengths": 2.14, "electronic_permittivity": 4.58, "refractive_index_at_589_nm": 2.28, "abbe_number": null, "onset_of_direct_absorption_at_1_per_μm_eV": 1.73, "onset_above_band_gap_eV": 0.64, "onset_of_direct_absorption_at_10_per_μm_eV": 3.39, "direct_absorption_at_589_nm_per_μm": 5.4, "efficiency_of_an_ideal_solar_cell_0.5_μm_thick_by_direct_absorption_percent": 15.7}, "structure": {"cell": {"a": 8.398}, "sites": [["Ba", "4a", 0, 0, 0], ["Sr", "4b", 0.5, 0.5, 0.5], ["Bi", "4c", 0.25, 0.25, 0.25], ["In", "4d", 0.75, 0.75, 0.75], ["O", "24g", 0.0028, 0.25, 0.25]], "relaxed_in": "r²SCAN", "starting_structure": "a calculated one from the Materials Project"}, "ground_state": {"method": "r²SCAN", "program": "dft", "energy_above_hull_meV_per_atom": 46, "magnetic_order": "none"}, "notes_on_the_results": {"notes": ["Every transition is moved up by 0.80 eV, which makes the least direct gap 1.09 eV, as in HSE06. That is also its band gap.", "The transition across r²SCAN's least direct gap, at Γ, is forbidden or nearly so: its Kane energy 2|p|²/m is under 0.01 eV. The first transition at that point whose mean Kane energy is 1 eV or more lies 0.63 eV higher.", "Direct absorption that is under 1 per μm, but can still matter in a thick piece, begins at the least direct gap of 1.09 eV.", "Up to 8 eV, the mean ε₂, smoothed by 0.1 eV, has peaks of 2.0 at 4.5 eV and 4.8 at 7.1 eV.", "Light of 589 nm lies above the direct gap, so the index there is the real part of a complex one, which we haven't tested and which can change fast with the wavelength. The index doesn't rise from 656 nm to 486, where it is 2.35 and 2.19, so it has no Abbe number.", "Sunlight (AM1.5G) offers 44.4 mA/cm² above the band gap of 1.09 eV, of which a film 500 nm thick on a mirror, with no reflection at its front, absorbs 21.9. With only the radiative loss of a perfect absorber with that gap, a film's efficiency would be 15.7%. That is as uncertain as the absorption near the edge.", "The shift exceeds the gap that it corrects, so the strength of the absorption near the edge is uncertain. If p, d or f levels of Bi form a band edge, spin–orbit coupling mixes them, which can brighten a weak or forbidden transition, though not one that parity forbids.", "The remaining notes are on the crystal's structure and ground state.", "Another structure of this formula, one from the Materials Project in space group P4_2/nnm, lies 33 meV per atom below the crystal."]}, "run_times": {"this_property": ["HSE06 single point with band energies (10 atoms, 5×5×5 k-mesh, bands at 3 k-points): 27 s on 16 vCPUs (AMD EPYC).", "r²SCAN single point with independent-particle optics (10 atoms, 6×6×6 k-mesh, 84 bands, k·p interpolation between the k-points): 30 s on 4 vCPUs (AMD EPYC).", "r²SCAN single point with independent-particle optics (10 atoms, 6×6×6 k-mesh, 1 k-point for the optics, 23 empty bands): 12 s on 4 vCPUs (AMD EPYC).", "Together these used 10 vCPU-minutes."]}}